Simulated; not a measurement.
{"formula": "YbBr2", "space_group": "Pbcn", "property": "refractive index and optical absorption", "method": {"name": "r²SCAN with spin–orbit coupling, by independent particles, with the shift that would give HSE06's gap without the coupling, and without excitons, local fields or phonons", "program": "dft", "known_error": "We have no test on compounds of ytterbium, and in our tests on 54 other crystals with direct gaps over 1.2 eV, it missed the refractive index measured below the gap by 3% on average."}, "notes": ["Each transition is smeared by 0.1 eV, which limits how well an onset is placed.", "HSE06 puts ytterbium's filled 4f levels too high, so a gap that starts from them is too narrow, and far too narrow with the coupling.", "The remaining notes are on the crystal's structure and ground state.", "A real form can lie above another if it is made at high pressure or temperature. DFT can also misrank two forms, as r²SCAN puts rutile above anatase, and hcp Co above bcc.", "r²SCAN binds trivalent Yb too weakly, by about 0.6 eV for each Yb atom beyond its usual error, and divalent YbCl₂ by 0.4, in our tests against measurement.", "r²SCAN puts ytterbium's filled 4f states too high, so the real gap may be much wider than r²SCAN's.", "With spin–orbit coupling a gap in r²SCAN+rVV10 is usually too narrow, so it needn't be nearer the real one than the gap without."], "caution": "Some of these results are doubtful; see the notes after them.", "structure": {"cell": {"a": 6.518, "b": 8.106, "c": 7.204}, "sites": [["Yb", "4c", 0, 0.1417, 0.25], ["Br", "8d", 0.2476, 0.1112, 0.5781]], "relaxed_in": "r²SCAN+rVV10", "starting_structure": "a calculated one from the Materials Project"}, "values": {"refractive_index_at_long_wavelengths": 1.88, "electronic_permittivity": 3.53, "refractive_index_at_589_nm": 1.96, "refractive_index_at_589_nm_by_polarisation": {"along a": 1.92, "along b": 1.97, "along c": 1.99}, "birefringence_at_long_wavelengths": 0.047, "birefringence_at_589_nm": 0.07, "abbe_number": null, "onset_of_direct_absorption_at_1_per_μm_eV": 2.8, "onset_above_band_gap_eV": 0.16, "onset_of_direct_absorption_at_10_per_μm_eV": 3.34, "direct_absorption_at_589_nm_per_μm": 0, "efficiency_of_an_ideal_solar_cell_0.5_μm_thick_by_direct_absorption_percent": 7.4}, "ground_state": {"method": "r²SCAN+rVV10", "program": "dft", "energy_above_hull_meV_per_atom": 15, "magnetic_order": "none"}, "notes_on_the_results": {"notes": ["The shift to HSE06's gap, of 2.12 eV, is probably set by d or f levels. It would then be false for the other transitions, and this spectrum far from the real one.", "Every transition is moved up by 2.12 eV, which without the coupling would make the least direct gap 3.19 eV, as in HSE06. The coupling narrows r²SCAN's least direct gap by 0.55 eV, to 0.52 eV, which the shift makes 2.64 eV. It narrows r²SCAN's band gap by 0.55 eV, and the same change turns the 3.19 eV in HSE06 into 2.64 eV.", "The polarisations' onsets lie close together: their spread, from where one reaches 1 per μm to where all do, is 0.05 eV.", "Up to 10 eV, the mean ε₂, smoothed, has peaks of 2.0 at 3.7 eV and 1.3 at 4.9 eV.", "The mean index rises by 0.0977 from 656 to 486 nm, for an Abbe number of 9.9, which doesn't count, since the crystal absorbs at or near those wavelengths.", "Sunlight (AM1.5G) offers 4.6 mA/cm² above the band gap of 2.64 eV, of which a film 500 nm thick on a mirror, with no reflection at its front, absorbs 3.4. With only the radiative loss of a perfect absorber with that gap, a film's efficiency would be 7.4%. That is as uncertain as the absorption near the edge.", "Without the coupling, by the same functional and shift, absorption would reach 1 per μm at 3.36 eV, which is 0.17 eV above its band gap of 3.19 eV; the index at 589 nm would be 1.91; the Abbe number would be 18.1; a film's efficiency would be 2.1%.", "The shift exceeds the unshifted direct gap with the coupling, so the strength of the absorption near the edge is uncertain. r²SCAN misplaces the f levels of Yb, so the transitions from or to them are unreliable.", "The remaining notes are on the crystal's structure and ground state.", "The crystal lies 15 meV per atom above another structure of this formula, one built by analogy with a form of YbI₂, in space group P-3m1."]}, "run_times": {"this_property": ["r²SCAN single point, 2 runs (12 atoms): 13 s (36 k-points) and 25 s (120 k-points) on 4 vCPUs (AMD EPYC).", "r²SCAN single point with band energies (12 atoms, 36 k-points, bands at 66 k-points): 11 s on 16 vCPUs (AMD EPYC).", "r²SCAN single point with band energies (12 atoms, 36 k-points, bands at 4 k-points): 13 s on 4 vCPUs (AMD EPYC).", "HSE06 single point with band energies (12 atoms, 54 k-points, bands at 6 k-points): 5.2 min on 16 vCPUs (AMD EPYC).", "r²SCAN+SOC single point with band energies (12 atoms, 36 k-points, with a search for the band edges over many further k-points): 3.6 min on 16 vCPUs (AMD EPYC).", "r²SCAN+SOC single point with independent-particle optics (12 atoms, 192 k-points, 1,536-point k-mesh for the optics, 174 empty bands): 54 min on 32 vCPUs (AMD EPYC).", "r²SCAN single point with independent-particle optics (12 atoms, 192 k-points, 1,536-point k-mesh for the optics, 87 empty bands): 4.2 min on 16 vCPUs (AMD EPYC).", "r²SCAN single point with independent-particle optics (12 atoms, 48 k-points, 87 empty bands): 8.6 min on 4 vCPUs (AMD EPYC).", "Together these used 33 vCPU-hours."]}}